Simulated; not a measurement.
{"step": "CH3CHCH2* → CH3CHCH* + H*", "face": "NbSi₂(10-12)", "about": "Part of a network of reactions for the thermal atomic layer deposition of NbSi2 on itself. The slab was cut from the crystal at rev-vdW-DF2's lattice (a = 4.810, c = 6.607 Å), and is 7.6 Å thick, with its lowest 52% of atoms held and Si outermost. In rev-vdW-DF2 it had the lowest surface energy, by only 1 to 3%, of 24 endings of 6 low-index faces that aren't polar, each in its smallest cell, at chemical potentials midway between those of the film's equilibria with its two neighbouring solids. In rev-vdW-DF2's tests of this slab with Cl, CO and an adatom, a finer k-mesh than the energies' moved an energy of adsorption by up to 0.006 eV (0.5%), a wider cell (where the site was the same) by 0.01 eV (1.0%), and more held layers by 0.03 eV (2.5%), where the percentages are of those energies' mean size.", "method": "Plane-wave PAW DFT in our DFT code. rev-vdW-DF2 made the structures and vibrations, from starts that learned potentials proposed, and r²SCAN+rVV10, optB88-vdW and RPBE are single points on those structures. optB88-vdW is close kin to rev-vdW-DF2, so their agreement shows little, and RPBE has no dispersion, so it binds large fragments too weakly. A star marks what is adsorbed. Each fragment is alone in its cell on a clean face, where a film that grows is crowded and rough. Energies are electronic, with no zero-point energy unless they say so. The slab is Nb27Si60, with its lowest 45 atoms held, in a cell of 1.53 nm² by 25 Å, with a dipole correction. Its k-mesh is 2×2 shifted for structures and 3×3 shifted for energies, which are extrapolated from a Gaussian smearing of 0.2 eV. Each energy had a search for lower electronic states. rev-vdW-DF2's also tested for a magnet, and the other methods have spin only where it found one. Wavenumbers are with the slab held still, so by the reduced mass the stretch of a bond to one of its atoms is too low, by up to about half where that atom is much the lighter. Reactants and products are each at their lowest found, and apart, from runs that aren't among those timed here. Free molecules and solids were relaxed in rev-vdW-DF2 too, in cells and meshes of their own, and each method has one cutoff for them and the slab. Atoms count as bonded within 1.22 times the sum of their covalent radii plus 0.1 Å, and hollows of different stacking aren't told apart.", "search": "The learned potential PET-MAD began 18 scans and 40 guesses with the bonds half made, and refined the lowest, which it also tried at 24 other places. Another learned potential climbed from 32 copies of the lowest tops. DFT tried 4 of the lowest paths, and a lower one may exist. Moves between sites and conformers are taken to be faster than the step. One calculator jumped between all these structures, which is the likely cause of any warning on its trajectory's energy.", "known_errors": ["Against 15 barriers of small molecules on Ru, Rh, Ir and NiAl, derived from measurements (three are those of functionals that match molecular beams, one of them RPBE), the mean absolute error was 0.41 eV (46% of the mean size) in rev-vdW-DF2, 0.50 (55%) in r²SCAN+rVV10, 0.35 (39%) in optB88-vdW and 0.16 (18%) in RPBE. On average rev-vdW-DF2 put the 7 from the gas 0.56 eV (77%) too low, the 5 splittings on the surface 0.29 eV (31%) too low and the 3 recombinations 0.28 eV (22%) too high. In rev-vdW-DF2, 29 differences between them of over 0.2 eV (0.87 on average) were 58% off, and 86% had the right sign. So rev-vdW-DF2 missed our pass mark (0.2 eV and 25%, with differences under 50% off and 85% right in sign). RPBE met it. Trends between faces are barely tested. No measured case had a halogen, a precursor or a large ligand, or was on Mo or a silicide.", "A random 162 steps were searched again on PET-MAD alone, about three times as hard and from another seed. In rev-vdW-DF2 its top was over 0.1 eV lower (about 14% of a typical barrier) in 24, and that much higher in 11. Only 10 of the lower ones were converged saddles that lead to the products, and those were at most 0.5 eV lower.", "As a test of the program alone, VASP made r²SCAN+rVV10 single points on the same structures for 1099 steps of smaller fragments without spin. Its barriers differed from our DFT code's by a mean 0.004 eV (0.6% of their mean size), and by at most 0.03."], "outcome": "The top is a saddle that was converged on DFT's forces, with a negative curvature along its mode. DFT relaxations from its two sides gave the structures before and after it. Those could stop at 0.05 eV/Å, so either may be a shelf and no true minimum.", "top_above_the_reactants_eV": {"rev-vdW-DF2": 0.81, "r²SCAN+rVV10": 0.93, "optB88-vdW": 0.85, "RPBE": 0.85, "range": "0.12 eV, 14% of their mean size (0.12 eV without RPBE)"}, "top_above_the_free_molecule_eV": {"rev-vdW-DF2": -0.27, "r²SCAN+rVV10": -0.34, "optB88-vdW": -0.19, "RPBE": 0.62, "range": "0.96 eV, 270% of their mean size (0.15 eV without RPBE)", "signs": "differ, but only by RPBE's"}, "reaction_energy_eV": {"rev-vdW-DF2": -0.26, "r²SCAN+rVV10": -0.25, "optB88-vdW": -0.26, "RPBE": -0.23, "range": "0.03 eV, 12% of their mean size (0.01 eV without RPBE)", "signs": "agree"}, "rates": {"about": "By transition-state theory, at kT/h over the highest in free energy of the top and the two sides, with no tunnelling, diffusion or count of equivalent paths. Where two fragments meet, a constant is per site, and is to be multiplied by both coverages. The adsorbate's atoms vibrate harmonically on a rigid slab, with imaginary modes and those under 50 cm⁻¹ raised to that, which understates the entropy of what is loosely bound.", "°C": [200, 300, 400], "forward": {"rev-vdW-DF2_zero_point_change_to_the_top_eV": -0.15, "rev-vdW-DF2_prefactor_over_the_top_at_300_°C_per_s": "8.0e+12", "log10_rate_constant_per_s": {"rev-vdW-DF2": [5.8, 7.1, 8.0], "r²SCAN+rVV10": [4.5, 6.1, 7.1], "optB88-vdW": [5.4, 6.7, 7.7], "RPBE": [5.4, 6.8, 7.8], "range": [1.3, 1.0, 0.9], "range_without_RPBE": [1.3, 1.0, 0.9]}}, "backward": {"rev-vdW-DF2_zero_point_change_to_the_top_eV": -0.06, "rev-vdW-DF2_prefactor_over_the_top_at_300_°C_per_s": "2.8e+12", "log10_rate_constant_per_s": {"rev-vdW-DF2": [1.5, 3.5, 4.8], "r²SCAN+rVV10": [0.5, 2.6, 4.1], "optB88-vdW": [1.1, 3.1, 4.5], "RPBE": [1.5, 3.5, 4.8], "range": [1.0, 0.9, 0.7], "range_without_RPBE": [1.0, 0.9, 0.7]}}, "from_the_gas": {"about": "Of an ideal gas that is trapped at every collision, and then either leaves or takes this step, on 15 sites a nm².", "collisions_per_site_and_s_at_10_Pa": [12000.0, 11000.0, 10000.0], "log10_chance_per_collision": {"rev-vdW-DF2": [-1.1, -1.7, -2.1], "r²SCAN+rVV10": [-0.5, -1.1, -1.6], "optB88-vdW": [-1.9, -2.4, -2.7], "RPBE": [-10.5, -9.5, -8.7], "range": [10.0, 8.4, 7.1], "range_without_RPBE": [1.4, 1.3, 1.1]}}}, "in_rev-vdW-DF2": {"apart": {"CH3CHCH2*": "C to 1 Si (×2); H to 1 Nb", "CH3CHCH*": "C to 1 Nb and 1 Si; C to 1 Nb", "H*": "H to 1 Nb and 1 Si"}, "along_the_path": {"before": {"eV_against_the_top_on_the_structures_mesh": -0.8, "parting_C1–H2_Å": 1.14, "bonded": "C to 1 Nb and 1 Si; H to 1 Nb; C to 1 Si"}, "top": {"eV_against_the_top_on_the_structures_mesh": 0.0, "parting_C1–H2_Å": 1.82, "bonded": "C to 1 Nb and 1 Si; H to 1 Nb; C to 1 Si"}, "after": {"eV_against_the_top_on_the_structures_mesh": -0.39, "parting_C1–H2_Å": 2.8, "bonded": "C to 1 Nb and 2 Si; H to 1 Nb and 1 Si; C to 1 Si"}}, "at_the_top": {"bonds_to_the_slab_Å": {"C1–Si(s)": [1.88], "C1–Nb(s)": [2.5], "H2–Nb(s)": [1.85], "C4–Si(s)": [1.97]}, "own_bonds_Å": {"C1–H3": 1.1, "C1–C4": 1.53, "C4–H5": 1.1, "C4–C6": 1.53, "C6–H7": 1.1, "C6–H8": 1.1, "C6–H9": 1.1}, "bader_charge_e": -1.55, "bader_charges_e": {"C1": -0.89, "H2": -0.23, "H3": 0.04, "C4": -0.51, "H5": 0.01, "C6": 0.03, "H7": 0.0, "H8": 0.0, "H9": -0.0}, "work_function_eV": {"clean": 4.98, "with_it": 4.63}, "d_band_centre_of_the_bonded_atoms_when_clean_eV": 0.61, "largest_move_of_a_slab_atom_Å": 0.08, "wavenumbers_cm-1": "841i 78 153 236 260 295 345 435 539 627 861 908 925 1003 1038 1078 1131 1255 1353 1433 1438 1589 2918 2939 2971 2979 3004", "structure_Å": "C1 0.00 0.00 0.93; H2 -0.92 -1.53 0.58; H3 -0.85 0.18 1.60; C4 1.21 -0.66 1.59; H5 1.97 0.07 1.89; C6 0.84 -1.55 2.77; H7 1.72 -2.05 3.20; H8 0.12 -2.34 2.48; H9 0.37 -0.95 3.57; Nb(s) -0.53 -1.18 -1.20; Si(s) 0.35 1.33 -0.35; Si(s) 1.79 -1.67 0.01"}}, "notes": ["No barrier was sought between the gas and its adsorbed state."], "run_times": ["a search for a fragment's poses with the learned potential PET-MAD (96 atoms): 447 s on 16 vCPUs (AMD EPYC).", "a search for a step's saddles with the learned potential PET-MAD (96 atoms): 652 s on 16 vCPUs (AMD EPYC).", "rev-vdW-DF2 search for a saddle and its ends in our DFT code, with the learned potential PET-MAD choosing the steps, 2 runs (96 atoms): 344 to 993 s each on 16 vCPUs (AMD EPYC, Intel Xeon).", "rev-vdW-DF2 relaxation of a slab in our DFT code (87 atoms): 33 s on 16 vCPUs (AMD EPYC).", "rev-vdW-DF2 single point on a slab in our DFT code, with a search for lower electronic states, 3 runs (87 to 96 atoms): 16 to 194 s each on 16 vCPUs (AMD EPYC).", "r²SCAN+rVV10 single point on a slab in our DFT code, with a search for lower electronic states, 2 runs (87 to 96 atoms): 89 to 152 s each on 16 vCPUs (AMD EPYC).", "optB88-vdW single point on a slab in our DFT code, with a search for lower electronic states, 2 runs (87 to 96 atoms): 48 to 84 s each on 16 vCPUs (AMD EPYC, Intel Xeon).", "RPBE single point on a slab in our DFT code, with a search for lower electronic states, 2 runs (87 to 96 atoms): 24 to 38 s each on 16 vCPUs (AMD EPYC).", "searches for saddles and their ends with a learned potential, and not DFT (96 atoms): 8 s on one shared H100.", "rev-vdW-DF2 force constants of an adsorbate by finite differences in our DFT code, 2 runs (96 atoms): 329 to 616 s each on 16 vCPUs (AMD EPYC)."]}